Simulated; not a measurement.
{"formula": "PdGeS3", "space_group": "C2/m", "property": "large polarons", "method": {"name": "r²SCAN+rVV10, by Fröhlich's model and Feynman's solution of it, from the band masses, the Born charges and the vibrations at Γ, with the response to a field in r²SCAN", "program": "dft", "known_error": "In our tests on six simple semiconductors and halides, the electrons' coupling lay within 20% of the value that follows from measurements in five (listed by Devreese, arXiv:cond-mat/0004497) and was half of it in CuCl (whose measured phonon we took from memory), and holes, edges of d or f bands and compounds of Pb, Bi or Po weren't tested."}, "notes": ["Masses are in electron masses, at the polar phonons' energy from each band edge, and α is the Fröhlich coupling. The model leaves out short-range forces, which can trap a carrier whatever its α.", "Here k is in the reciprocal vectors of the cell that is given.", "The remaining notes are on the crystal's structure and ground state.", "The gap in r²SCAN+rVV10 is typically 20 to 30% too narrow, by our tests."], "caution": "Some of these results are doubtful; see the notes after them.", "values": {"electron_frohlich_coupling": 0.231, "electron_polaron_binding_meV": 9.3, "electron_polaron_mass_m_e": 0.53, "hole_frohlich_coupling": 0.314, "hole_polaron_binding_meV": 13, "hole_polaron_mass_m_e": 1.2, "mean_longitudinal_polar_phonon_meV": 41}, "structure": {"cell": {"a": 14.185, "b": 3.462, "c": 9.102, "beta": 106.76}, "sites": [["Pd", "4i", 0.1137, 0, 0.4724], ["Ge", "4i", 0.4145, 0, 0.1917], ["S", "4i", 0.1289, 0, 0.9679], ["S", "4i", 0.3227, 0, 0.3543], ["S", "4i", 0.4221, 0, 0.7073]], "relaxed_in": "r²SCAN+rVV10", "starting_structure": "a calculated one from the Materials Project"}, "ground_state": {"method": "r²SCAN+rVV10", "program": "dft", "energy_above_hull_meV_per_atom": 0, "magnetic_order": "none"}, "notes_on_the_results": {"notes": ["ε∞ is 7.17 and ε₀ is 8.21, and 1/ε∞ − 1/ε₀, as a mean over directions, is 0.0168. The longitudinal polar modes that screen most lie between 18 and 53 meV.", "Electrons, at a point near k = (0.08, 0.23, 0.48): the conductivity mass is 0.51, and α uses ⟨√m⟩² = 0.55. Summed over the polar modes, α is 0.23, and with a mean phonon of 40 meV the length √(ħ/2mω) is 13.1 Å. The polaron is bound by 9.3 meV, and its mass is 0.53. With the band's anisotropy, the coupling adds to the polaron's mass, to first order, as α = 0.27 would in a round band. By direction and band, the masses run from about 0.33 to 1.8 or more, so one mass stands for them only roughly.", "Holes, at a point near k = (0.23, 0, 0.43): the conductivity mass is 1.2, and α uses ⟨√m⟩² = 1.0. Summed over the polar modes, α is 0.31, and with a mean phonon of 41 meV the length √(ħ/2mω) is 9.5 Å. The polaron is bound by 13.0 meV, and its mass is 1.2.", "Each band within 0.12 eV of an edge is calculated out to 0.4 Å⁻¹ from it, and interpolated smoothly between the calculated directions. The conductivity mass is from the carriers' mean squared speed in those bands, by Boltzmann's weights. Their kT is set to two fifths of the phonons' energy, so that a parabolic band's current would be carried at that energy.", "For the coupling and the range of masses, a band is taken as a parabola in each direction, which understates α and the polaron's mass where it flattens further out. Where it doesn't reach the phonons' energy, the parabola is fitted where it comes nearest to that, and is rough. In the coupling, a split-off band counts by its Boltzmann factor at 300 K, or is left out if it's over 0.04 eV away and flat in some direction. A polaron's mass is the conductivity mass times the factor that Feynman's whole solution gives for the ellipsoid that best fits its band.", "With so narrow a calculated gap, ε∞ and a light band's mass can be far off, and the polarons' values with them."]}, "run_times": {"this_property": ["r²SCAN+rVV10 finite-difference Γ-point phonons with their ground state (10 atoms, 81 k-points): 3.6 min on 16 vCPUs (AMD EPYC).", "r²SCAN DFPT permittivity and Born charges with their ground state (10 atoms, 81 k-points, 160-point k-mesh for the field's response in a reduced basis): 2.7 min on 16 vCPUs (Intel Xeon).", "r²SCAN+rVV10 single point with band energies, 2 runs (10 atoms, 60 k-points): 11 s (bands at 197 k-points) and 15 s (bands at 393 k-points) on 16 vCPUs (AMD EPYC).", "r²SCAN+rVV10 single point with band energies, 2 runs (10 atoms, 60 k-points, bands at 1 k-point): 10 to 11 s each on 4 vCPUs (AMD EPYC).", "Together these used 1.8 vCPU-hours."]}}